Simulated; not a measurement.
{"formula": "AgMgGaF6", "space_group": "P-31c", "property": "Seebeck coefficient against doping and temperature", "of": {"carriers": "holes"}, "method": {"name": "Boltzmann equation at a constant relaxation time, on HSE06's bands with spin–orbit coupling, as our own script fitted them to its levels and r²SCAN's", "program": "The DFT code and BoltzTraP2 26.3.1", "known_error": "In our only tests with gaps over 1 eV in r²SCAN, on three oxides and TiCoSb, whose gaps reach 2.2 eV, it fell short of all 14 measured coefficients, typically by a third. Our checks add no k-points between the lines that a note describes, so a value can occasionally be off by several times what they show, above all where many bands cross near an edge, as in a supercell."}, "notes": ["Each mass is that of one parabolic band with as many holes and the same conductivity or Seebeck coefficient.", "The values without an axis are for grains of all orientations side by side.", "While one sign of carrier conducts, the coefficient depends on how the relaxation time changes with energy, and not on its length. The second set of values has scattering in proportion to the density of states, which in doped crystals missed measurements by more, nearly always falling short, and sometimes had the wrong sign.", "Doping only moves the Fermi level in the static crystal's bands, which is crude at 10²¹ per cm³. Phonon drag and polarons are left out, and whether the crystal can be so doped or so heated isn't calculated.", "The remaining notes are on the crystal's structure and ground state.", "r²SCAN puts Cu's and Ag's filled d levels too high, so such a compound's gap is typically 1 to 2 eV too narrow, and can close."], "caution": "Some of these results are doubtful; see the notes after them.", "structure": {"cell": {"a": 5.202, "c": 10.284}, "sites": [["Ag", "2b", 0, 0, 0], ["Mg", "2c", "1/3", "2/3", 0.25], ["Ga", "2d", "2/3", "1/3", 0.25], ["F", "12i", 0.0132, 0.3806, 0.6482]], "relaxed_in": "r²SCAN", "starting_structure": "a calculated one from the Alexandria database"}, "values": {"net_doping_per_cm3": [1e+18, 1e+19, 1e+20, 1e+21], "seebeck_coefficient_microvolt_per_K": {"300 K": [811, 613, 414, 215], "600 K": [853, 654, 456, 256], "900 K": [871, 673, 474, 274]}, "seebeck_coefficient_with_scattering_by_density_of_states_microvolt_per_K": {"300 K": [772, 574, 377, 185], "600 K": [838, 639, 441, 243], "900 K": [863, 665, 466, 267]}, "seebeck_coefficient_by_axis_microvolt_per_K": {"a": {"300 K": [806, 608, 410, 210], "600 K": [849, 650, 452, 252], "900 K": [868, 670, 471, 271]}, "c": {"300 K": [null, null, null, null], "600 K": [null, null, null, null], "900 K": [null, null, null, null]}}, "conductivity_over_relaxation_time_1e18_per_ohm_m_s": {"300 K": [0.0045, 0.045, 0.45, 4.2], "600 K": [null, null, null, null], "900 K": [null, null, null, null]}, "conductivity_over_relaxation_time_by_axis_1e18_per_ohm_m_s": {"a": {"300 K": [0.0037, 0.036, 0.36, 3.4], "600 K": [0.002, 0.02, 0.2, 1.9], "900 K": [0.0014, 0.014, 0.14, 1.3]}, "c": {"300 K": [null, null, null, null], "600 K": [null, null, null, null], "900 K": [null, null, null, null]}}, "fermi_level_below_the_valence_band_top_eV": {"300 K": [-0.19, -0.13, -0.07, 0.0], "600 K": [-0.43, -0.31, -0.19, -0.07], "900 K": [-0.69, -0.51, -0.33, -0.15]}, "conductivity_mass_in_electron_masses": {"300 K": [6.2, 6.2, 6.3, 6.7], "600 K": [null, null, null, null], "900 K": [null, null, null, null]}, "seebeck_mass_in_electron_masses": {"300 K": [12, 12, 12, 11], "600 K": [8.1, 8.1, 8.0, 7.7], "900 K": [6.2, 6.2, 6.2, 5.9]}, "highest_power_factor_over_relaxation_time_1e10_W_per_m_K2_s": {"300 K": 20, "600 K": null, "900 K": null}, "doping_at_that_power_factor_per_cm3": {"300 K": 1e+21, "600 K": null, "900 K": null}, "seebeck_coefficient_at_that_power_factor_microvolt_per_K": {"300 K": 215, "600 K": null, "900 K": null}, "gap_of_these_bands_eV": 4.47}, "ground_state": {"method": "r²SCAN", "program": "dft", "energy_above_hull_meV_per_atom": 28, "magnetic_order": "none"}, "notes_on_the_results": {"notes": ["The holes are so heavy that they may hop rather than move in bands, which the calculation assumes.", "The bands are r²SCAN's, corrected by a fit to HSE06's own levels at 38 k-points. Near the edges the fit misses a point that is left out of it by about 1 meV, on average.", "The bands have a gap of 4.47 eV, against a gap of 2.89 eV in r²SCAN with spin–orbit coupling.", "Within 0.3 eV of their top, the valence bands have maxima at Γ (one valley), at a point near k = (0.33, 0.33, 0.31) (2 valleys, 0.01 eV lower), at Γ (one valley, 0.02 eV lower), at A (one valley, 0.14 eV lower) and further off at other points. Here k is in the reciprocal axes of the conventional cell. Valleys with a barrier of under 15 meV between them count as one. Where two bands cross, the interpolation can make the crossing look like a valley.", "The sums count the calculated bands' states within 1.2 eV of the band edges, with BoltzTraP2's limit on the Fermi function's argument (fd._FD_XMAX) set to 60. For the second set, our script finds the mean squared velocity at each energy in bins of 0.005 meV, on up to eight randomly shifted k-meshes.", "BoltzTraP2 interpolated the bands from 150 k-points that symmetry leaves distinct, and misses further points near the edges by about 1 meV. The crystal's lattice planes lie up to 10.3 Å apart, so each k-point near a band edge was put on a line of 16 across the zone, at right angles to those planes. As a check, the sums were repeated with lines of half as many, and with a Fourier series that is smoother from one line to the next, each time with other random shifts. That changes the given tables of Seebeck coefficients and conductivities by 5% or less, with a coefficient's size taken as at least 86 μV/K and at most 500. Any that it changes by over 5%, or doesn't give, is null, as is an axis's coefficient wherever its conductivity is. So is any mass or power factor that rests on one, or itself changes by over 10%, or whose best doping isn't settled.", "The highest power factor is sought among the dopings of 10¹⁷ to 10²¹ per cm³ that give the coefficient the carriers' own sign, and leave the Fermi level within 0.5 eV of the gap. At 300 K it is still rising at one of those limits."]}, "run_times": {"this_property": ["r²SCAN+SOC single point with band energies, 3 runs (18 atoms, 48 k-points): from 14 s (bands at 40 k-points) to 20 s (bands at 8 k-points) on 16 vCPUs, summing to 50 s.", "Gaussian-process model of a hybrid's correction to the bands, 3 runs: 1 s each on 4 vCPUs (Intel Xeon), summing to 3 s.", "HSE06+SOC single point with band energies, 5 runs (18 atoms, 32 k-points, bands at 6 k-points, light settings): 90 s to 1.8 min each on 32 vCPUs (AMD EPYC), summing to 8.1 min.", "r²SCAN+SOC single point with band energies, 2 runs (18 atoms, 48 k-points, bands at 56 k-points): 44 to 74 s each on 16 vCPUs (Intel Xeon).", "BoltzTraP2, band interpolation and Boltzmann transport, 3 runs (18 atoms, 12 bands): from 22 s to 23 s (both of those: 150 irreducible k-points) on 4 vCPUs (AMD EPYC), summing to 68 s.", "BoltzTraP2, band interpolation and search for valleys (18 atoms, 12 bands, 44 irreducible k-points): 2 s on 4 vCPUs (AMD EPYC).", "Together these used 5.2 vCPU-hours."]}}